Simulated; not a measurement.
{"fragment": "CH2CH2OH", "formula": "C2H5O", "face": "Pt(111)", "about": "Part of a network of reactions for the thermal atomic layer deposition of Pt on itself. The slab was cut from the crystal at rev-vdW-DF2's lattice (a = 3.954 Å), and is 6.8 Å thick, with its lowest 50% of atoms held. In rev-vdW-DF2's tests of this slab with Cl, CO and an adatom, a finer k-mesh than the energies' moved an energy of adsorption by up to 0.02 eV (1.5%), a wider cell (where the site was the same) by 0.03 eV (1.7%), and more held layers by 0.04 eV (2.7%), where the percentages are of those energies' mean size.", "method": "Plane-wave PAW DFT. rev-vdW-DF2 made the structures and vibrations, from starts that learned potentials proposed, and r²SCAN+rVV10, optB88-vdW and RPBE are single points on those structures. optB88-vdW is close kin to rev-vdW-DF2, so their agreement shows little, and RPBE has no dispersion, so it binds large fragments too weakly. A star marks what is adsorbed. Each fragment is alone in its cell on a clean face, where a film that grows is crowded and rough. Energies are electronic, with no zero-point energy unless they say so. The slab is Pt76, with its lowest 38 atoms held, in a cell of 1.29 nm² by 25 Å, with a dipole correction. Its k-mesh is 2×2 shifted for structures and 3×3 shifted for energies, which are extrapolated from a Gaussian smearing of 0.2 eV. Each energy had a search for lower electronic states. rev-vdW-DF2's also tested for a magnet, and the other methods have spin only where it found one. Free molecules and solids were relaxed in rev-vdW-DF2 too, in cells and meshes of their own, and each method has one cutoff for them and the slab. Atoms count as bonded within 1.22 times the sum of their covalent radii plus 0.1 Å, and hollows of different stacking aren't told apart. Wavenumbers are with the slab held still, so by the reduced mass the stretch of a bond to one of its atoms is too low, by up to about half where that atom is much the lighter.", "search": "The learned potential PET-MAD relaxed 112 starts, which were made by docking it at random sites. It then tried 64 changes to the lowest. Another learned potential relaxed 144 more starts. DFT relaxed 2 of the proposed structures.", "known_errors": ["Against 9 binding energies of H, O and small molecules on Ru, Rh and Ir, derived from measurements, the mean absolute error was 0.33 eV (29% of the mean size) in rev-vdW-DF2, 0.49 (43%) in r²SCAN+rVV10, 0.33 (29%) in optB88-vdW and 0.29 (25%) in RPBE. In rev-vdW-DF2, all of them were too strong. RPBE's error is mostly that of NH₃ and two alkanes, which it binds too weakly or not at all. In rev-vdW-DF2, 7 differences between them of over 0.2 eV (0.61 on average) were 25% off, and 100% had the right sign. So rev-vdW-DF2 missed our pass mark (0.2 eV and 25%, with differences under 50% off and 85% right in sign). Trends between faces are barely tested. No measured case had a halogen, a precursor or a large ligand, or was on Mo or a compound.", "A random 75 early fragments were searched again, about three times as hard and from another seed. In rev-vdW-DF2 that found a state over 0.1 eV lower (3% of a mean formation energy) in 6 of them, by at most 0.8 eV. The larger ones among them had had about 50 to 65 starts on PET-MAD, where later ones have 112."], "first_starts_that_became_something_else_on_PET-MAD": {"C2H4* + OH*": 4, "CH2CHOH* + H*": 1}, "formation_energy_eV": {"reaction": "2 CH4(g) + H2O(g) → CH2CH2OH* + 2.5 H2(g)", "rev-vdW-DF2": 1.33, "r²SCAN+rVV10": 1.28, "optB88-vdW": 1.29, "RPBE": 2.55, "range": "1.27 eV, 79% of their mean size (0.05 eV without RPBE)", "signs": "agree"}, "in_rev-vdW-DF2": {"bonded": "C to 1 Pt; O to 1 Pt", "bonds_to_the_slab_Å": {"C1–Pt(s)": [2.08], "O7–Pt(s)": [2.3]}, "own_bonds_Å": {"C1–H2": 1.1, "C1–H3": 1.1, "C1–C4": 1.51, "C4–H5": 1.11, "C4–H6": 1.1, "C4–O7": 1.46, "O7–H8": 0.98}, "bader_charge_e": 0.07, "bader_charges_e": {"C1": -0.06, "H2": 0.02, "H3": 0.04, "C4": 0.44, "H5": 0.03, "H6": 0.04, "O7": -1.0, "H8": 0.56}, "work_function_eV": {"clean": 5.95, "with_it": 5.21}, "d_band_centre_of_the_bonded_atoms_when_clean_eV": -2.18, "largest_move_of_a_slab_atom_Å": 0.17, "wavenumbers_cm-1": "83 107 120 214 258 411 493 552 718 853 904 1007 1058 1107 1210 1281 1347 1391 1417 2900 2929 2969 2991 3548", "structure_Å": "C1 0.00 0.00 2.25; H2 -0.57 -0.90 2.55; H3 -0.53 0.89 2.62; C4 1.40 -0.01 2.82; H5 1.35 -0.13 3.92; H6 1.94 0.92 2.60; O7 2.26 -1.07 2.32; H8 1.80 -1.93 2.43; Pt(s) -0.09 0.08 0.17; Pt(s) 2.52 -1.04 0.03"}, "run_times": ["a search for a fragment's poses with the learned potential PET-MAD (84 atoms): 539 s on 16 vCPUs (AMD EPYC).", "relaxations with a learned potential, and not DFT (84 atoms): 21 s on one shared H100.", "rev-vdW-DF2 relaxation of a slab, 3 runs (76 to 84 atoms): 85 to 276 s each on 16 vCPUs (AMD EPYC, Intel Xeon).", "rev-vdW-DF2 single point on a slab, with a search for lower electronic states, 3 runs (76 to 84 atoms): 26 to 1,087 s each on 16 vCPUs (AMD EPYC, Intel Xeon).", "r²SCAN+rVV10 single point on a slab, with a search for lower electronic states, 2 runs (76 to 84 atoms): 201 to 291 s each on 16 vCPUs (AMD EPYC).", "optB88-vdW single point on a slab, with a search for lower electronic states, 2 runs (76 to 84 atoms): 106 to 255 s each on 16 vCPUs (AMD EPYC, Intel Xeon).", "RPBE single point on a slab, with a search for lower electronic states, 2 runs (76 to 84 atoms): 88 to 131 s each on 16 vCPUs (Intel Xeon).", "rev-vdW-DF2 force constants of an adsorbate by finite differences in the DFT code, 2 runs (84 atoms): 870 to 996 s each on 16 vCPUs (Intel Xeon)."]}